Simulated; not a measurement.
{"material": "amorphous SiO₂/largely crystalline HfO₂ with an oxide layer of 75% Tb and 25% Y", "family": "dipole layers between amorphous silica and largely crystalline hafnia", "design": {"dopant": "Tb", "codopant": "Y", "share": 25}, "added_cations_1e14_per_cm2": {"Tb": 5.44, "Y": 1.81}, "method": "Learned potentials made this structure. NEP89 quenched the two films, and PET-MAD relaxed them, and then, with every mass set to 25 u, melted the middle of the stack at 5000 K, held it at 3200 K for 4.5 ps, cooled it to 1400 K in 9 ps and then to 100 K, and relaxed it. r²SCAN in our DFT code at 500 eV (PAW, Γ point, dipole correction) then relaxed it for up to 12 steps, towards 0.12 eV/Å. Atoms tagged 0 stayed where the potentials put them, and those tagged 2 moved as one body. The undoped stacks' and crystalline oxides' values were calculated beforehand in our DFT code, with the same PAW files. A threshold shift is the vacuum step of a blank, which is the same stack with a layer of HfO₂, less this stack's. The learned potential is poor for open 4f shells, so it melted Y in place of Tb, and only the DFT relaxation tells the two apart. There Tb is trivalent, with its 4f electrons held in the core, so their levels are left out of the gap.", "check_against_measurements": "This method missed its check: for six elements, differences between mean shifts were 0.32 V off, where 0.25 was allowed and predicting no change gives 0.44. That supports a large change's direction, and not its size. The other quantities are unchecked. No measured shift was compared for Tb. Measured with Y alone, in other stacks: −0.14 V for 0.1 nm of its oxide, and −0.22 V for 0.7 nm (Zheng et al., IEEE Transactions on Electron Devices, 2022).", "limits": "There is no silicon channel, gate metal or fixed charge, and the layer was put at the interface by hand. The potentials have no explicit long-range electrostatics. PET-MAD's energies favour large dipoles more than r²SCAN's do, so it probably exaggerates differences between layers. The slab's free faces can set its gap. The melt's height is fixed by an assumed volume for each oxide, which the added thickness mostly repeats.", "note": "This is one small glass. Its step scatters from glass to glass by 0.6 to 1.2 V, depending on the layer, so only the mean of many is a prediction. A state's shares are as our DFT code divides it among the atoms, and another division would give other shares.", "caution": "Some of these results are doubtful; see the notes after them.", "zero_of_the_shifts": "The blank only adds HfO₂ to HfO₂, which should shift nothing, yet its vacuum step lies 0.26 ± 0.05 V from that of the stack with no layer, for an unknown cause. So the zero of these shifts is unsure by about that much, and those from the blank were mostly more negative than the measured ones.", "threshold_shift_of_all_cells_V": {"mean": -0.45, "standard_error": 0.07, "cells": 126, "mean_from_the_stack_with_no_layer": -0.193}, "r2SCAN": {"vacuum_step_hafnia_less_silica_eV": -1.247, "slab_gap_eV": 4.034, "highest_filled_state_shares": {"O": 0.95, "Si": 0.0, "Hf": 0.02, "Tb": 0.02, "Y": 0.0}, "lowest_empty_state_shares": {"O": 0.39, "Si": 0.0, "Hf": 0.61, "Tb": 0.0, "Y": 0.0}, "threshold_shift_V": 0.297, "largest_force_left_eV_per_angstrom": 0.073, "dopants": {"Tb": {"effective_coordination_number": 5.33, "oxygen_bond_angstrom": 2.289, "share_of_its_oxygens_on_Si": 0.44, "share_of_its_oxygens_on_Hf": 0.68}, "Y": {"effective_coordination_number": 4.86, "oxygen_bond_angstrom": 2.224, "share_of_its_oxygens_on_Si": 0.7, "share_of_its_oxygens_on_Hf": 0.3}}, "Si_O_Si_bridges": 41, "oxygens_on_one_Si": 14, "O_O_bonds": 0}, "structure_from_the_learned_potentials": {"cell_angstrom": [10.5, 10.5, 29.0], "elements": "O O O O Si O O Si O O O Si O O Si O O Si O O O O O O O O O O Si O Si O Si O O Si O Si O O O O Si O Si O O Si O O Si Si Si O O Si O O O O O Si Si O Si Si O Si Si Si O O O O O O O O O O Hf Hf Hf Hf Hf O Hf O O Hf Hf O O O O O O O O Hf O O O Hf Hf O Hf O O Hf Hf O Hf O O Hf O O O O O O Hf O O Hf Hf Hf O O Hf Hf Hf O Hf O O O O O O O O O O O Tb O Tb Tb Tb O O O O O O O O Tb Tb O Y Y", "tags": "01000010101100001000110010110110011101110110101010101000111111100011011021212121222121112212122222112212122111122221211112211211211122221111122111111111111111111111", "positions_angstrom": [[1.927, 1.31, 7.592], [6.88, 9.607, 12.549], [3.949, 4.829, 5.82], [0.362, 1.265, 5.471], [1.901, 1.433, 5.959], [4.692, 8.739, 5.336], [8.335, 4.288, 13.558], [2.369, 4.428, 5.95], [0.793, 10.414, 9.606], [0.579, 6.617, 7.394], [9.171, 8.789, 12.492], [5.325, 8.82, 15.14], [9.398, 4.539, 7.171], [5.057, 4.369, 8.021], [8.849, 8.543, 6.016], [2.846, 0.21, 5.444], [8.471, 6.258, 9.478], [0.757, 1.27, 8.708], [10.086, 7.746, 5.295], [2.122, 8.178, 5.815], [2.398, 1.349, 14.846], [8.114, 0.334, 17.983], [7.41, 8.107, 5.383], [7.438, 3.297, 8.397], [5.428, 2.604, 9.912], [5.612, 6.641, 6.63], [4.389, 9.046, 11.869], [2.302, 7.824, 10.98], [5.364, 5.053, 6.59], [9.888, 5.816, 11.924], [4.748, 1.253, 10.377], [6.166, 9.104, 7.454], [8.04, 3.655, 6.92], [3.156, 1.334, 10.359], [0.267, 5.073, 9.522], [8.764, 7.85, 9.151], [9.86, 1.13, 7.903], [1.348, 0.636, 13.874], [5.216, 1.036, 11.937], [0.878, 2.428, 9.859], [2.357, 2.89, 5.397], [7.005, 6.975, 11.999], [5.926, 5.724, 11.738], [6.804, 4.389, 6.109], [1.934, 2.142, 11.083], [1.598, 4.3, 7.406], [5.013, 10.138, 14.21], [5.981, 8.136, 6.147], [4.692, 7.975, 9.521], [1.528, 5.65, 5.196], [5.311, 10.092, 12.629], [9.491, 1.085, 6.316], [6.097, 3.849, 9.178], [8.904, 10.156, 5.864], [3.611, 9.394, 7.642], [0.962, 7.053, 5.877], [5.544, 4.721, 12.951], [2.409, 3.465, 11.787], [7.823, 8.732, 10.149], [10.211, 7.707, 10.018], [6.319, 4.953, 10.358], [7.754, 8.434, 11.782], [3.875, 7.818, 10.934], [8.875, 8.168, 7.59], [4.966, 9.235, 8.533], [0.256, 5.11, 7.909], [4.407, 6.386, 11.546], [9.633, 5.247, 13.457], [3.306, 9.262, 6.043], [9.867, 6.092, 10.361], [5.252, 0.039, 9.442], [8.444, 2.309, 6.096], [2.582, 6.562, 23.742], [2.644, 0.139, 20.193], [2.578, 1.313, 23.745], [8.38, 4.052, 16.141], [6.08, 9.002, 23.801], [0.978, 10.164, 18.129], [4.327, 1.352, 21.791], [3.591, 4.366, 15.241], [9.581, 5.191, 22.271], [4.33, 2.606, 23.375], [0.832, 7.854, 23.373], [9.5, 3.977, 17.928], [7.829, 7.855, 23.372], [2.404, 7.774, 16.671], [0.839, 6.323, 19.58], [9.597, 0.068, 20.102], [7.83, 1.355, 21.79], [0.831, 2.604, 23.374], [0.959, 1.186, 19.559], [2.581, 9.003, 23.804], [9.596, 8.792, 16.226], [0.832, 4.076, 21.985], [0.826, 1.354, 21.789], [2.581, 3.754, 23.802], [9.579, 6.559, 23.743], [7.828, 6.604, 21.788], [4.929, 3.315, 19.287], [2.944, 9.161, 18.065], [6.079, 6.561, 23.743], [9.581, 3.75, 23.796], [4.657, 8.479, 19.098], [2.583, 10.441, 22.276], [9.528, 9.359, 18.18], [6.08, 1.312, 23.745], [6.08, 5.191, 22.272], [9.859, 7.8, 19.417], [0.088, 2.826, 16.645], [8.015, 6.694, 19.659], [4.182, 1.58, 19.643], [7.83, 9.328, 21.985], [6.08, 10.441, 22.275], [9.581, 8.999, 23.796], [6.081, 3.753, 23.8], [8.062, 1.508, 19.643], [4.328, 6.602, 21.786], [7.576, 3.16, 18.693], [7.634, 8.18, 18.271], [2.371, 2.33, 18.735], [6.095, 5.822, 19.986], [4.33, 4.076, 21.985], [4.33, 7.853, 23.373], [0.312, 4.213, 13.907], [5.398, 2.969, 16.612], [7.831, 2.606, 23.373], [9.587, 2.877, 14.939], [6.016, 4.333, 17.954], [4.33, 9.326, 21.986], [2.562, 5.352, 20.199], [3.872, 6.299, 15.87], [4.126, 6.606, 19.651], [9.582, 10.441, 22.273], [0.834, 9.327, 21.986], [2.581, 5.19, 22.273], [7.83, 4.077, 21.984], [4.104, 0.528, 17.909], [7.833, 1.723, 14.685], [6.12, 0.554, 19.952], [2.288, 7.742, 19.346], [9.516, 5.333, 20.167], [9.581, 1.309, 23.746], [0.829, 6.602, 21.788], [7.94, 5.584, 18.023], [1.319, 9.503, 13.734], [6.94, 8.842, 15.475], [3.122, 4.9, 13.119], [10.306, 0.996, 14.317], [6.107, 9.783, 18.022], [3.164, 2.521, 16.528], [6.488, 3.691, 14.768], [1.389, 1.035, 12.228], [0.381, 5.436, 17.884], [4.868, 7.436, 14.497], [9.538, 6.514, 14.502], [2.372, 6.466, 14.368], [4.624, 8.944, 16.58], [6.067, 5.598, 16.021], [9.923, 2.525, 19.375], [8.469, 10.184, 14.447], [7.929, 6.781, 16.149], [4.272, 5.713, 17.858], [0.894, 7.794, 15.088], [0.776, 9.28, 11.35]]}, "structure_after_r2SCAN": {"cell_angstrom": [10.5, 10.5, 29.0], "elements": "O O O O Si O O Si O O O Si O O Si O O Si O O O O O O O O O O Si O Si O Si O O Si O Si O O O O Si O Si O O Si O O Si Si Si O O Si O O O O O Si Si O Si Si O Si Si Si O O O O O O O O O O Hf Hf Hf Hf Hf O Hf O O Hf Hf O O O O O O O O Hf O O O Hf Hf O Hf O O Hf Hf O Hf O O Hf O O O O O O Hf O O Hf Hf Hf O O Hf Hf Hf O Hf O O O O O O O O O O O Tb O Tb Tb Tb O O O O O O O O Tb Tb O Y Y", "tags": "01000010101100001000110010110110011101110110101010101000111111100011011021212121222121112212122222112212122111122221211112211211211122221111122111111111111111111111", "positions_angstrom": [[1.927, 1.31, 7.592], [6.843, 9.609, 12.444], [3.949, 4.829, 5.82], [0.362, 1.265, 5.471], [1.901, 1.433, 5.959], [4.692, 8.739, 5.336], [8.442, 4.32, 13.4], [2.369, 4.428, 5.95], [0.819, 10.404, 9.572], [0.579, 6.617, 7.394], [9.177, 8.845, 12.414], [5.376, 8.811, 14.994], [9.398, 4.539, 7.171], [5.057, 4.369, 8.021], [8.849, 8.543, 6.016], [2.846, 0.21, 5.444], [8.509, 6.264, 9.466], [0.757, 1.27, 8.708], [10.086, 7.746, 5.295], [2.122, 8.178, 5.815], [2.525, 1.349, 14.696], [8.23, 0.375, 17.738], [7.41, 8.107, 5.383], [7.438, 3.297, 8.397], [5.456, 2.631, 9.92], [5.612, 6.641, 6.63], [4.31, 9.074, 11.81], [2.305, 7.738, 10.881], [5.364, 5.053, 6.59], [10.012, 5.904, 11.881], [4.749, 1.277, 10.324], [6.166, 9.104, 7.454], [8.04, 3.655, 6.92], [3.163, 1.364, 10.23], [0.3, 5.075, 9.514], [8.77, 7.858, 9.137], [9.86, 1.13, 7.903], [1.446, 0.634, 13.77], [5.169, 1.052, 11.89], [0.85, 2.433, 9.84], [2.357, 2.89, 5.397], [7.069, 6.989, 11.952], [5.989, 5.755, 11.672], [6.804, 4.389, 6.109], [1.963, 2.154, 11.01], [1.598, 4.3, 7.406], [5.01, 10.148, 14.127], [5.981, 8.136, 6.147], [4.728, 7.968, 9.501], [1.528, 5.65, 5.196], [5.282, 10.099, 12.545], [9.491, 1.085, 6.316], [6.11, 3.863, 9.166], [8.904, 10.156, 5.864], [3.611, 9.394, 7.642], [0.962, 7.053, 5.877], [5.613, 4.725, 12.849], [2.454, 3.473, 11.692], [7.812, 8.752, 10.088], [10.23, 7.743, 9.962], [6.372, 5.001, 10.289], [7.764, 8.466, 11.716], [3.878, 7.805, 10.888], [8.875, 8.168, 7.59], [4.966, 9.235, 8.533], [0.256, 5.11, 7.909], [4.468, 6.407, 11.499], [9.743, 5.264, 13.37], [3.306, 9.262, 6.043], [9.924, 6.129, 10.323], [5.272, 0.051, 9.416], [8.444, 2.309, 6.096], [2.704, 6.578, 23.499], [2.752, 0.14, 19.943], [2.7, 1.328, 23.502], [8.477, 4.064, 15.98], [6.202, 9.018, 23.557], [1.073, 10.186, 17.902], [4.449, 1.368, 21.547], [3.686, 4.404, 15.108], [9.703, 5.206, 22.027], [4.453, 2.621, 23.131], [0.954, 7.87, 23.129], [9.602, 4.015, 17.763], [7.951, 7.87, 23.129], [2.442, 7.764, 16.572], [0.971, 6.352, 19.342], [9.701, 0.077, 19.865], [7.952, 1.37, 21.546], [0.953, 2.62, 23.13], [1.058, 1.209, 19.329], [2.703, 9.018, 23.561], [9.655, 8.844, 16.028], [0.954, 4.092, 21.741], [0.948, 1.369, 21.545], [2.703, 3.769, 23.559], [9.701, 6.574, 23.499], [7.95, 6.62, 21.544], [5.013, 3.328, 19.066], [3.033, 9.195, 17.914], [6.201, 6.577, 23.499], [9.703, 3.766, 23.552], [4.778, 8.512, 18.913], [2.705, 10.456, 22.032], [9.623, 9.389, 17.985], [6.202, 1.328, 23.502], [6.202, 5.207, 22.028], [9.983, 7.816, 19.195], [0.181, 2.82, 16.513], [8.146, 6.72, 19.443], [4.3, 1.591, 19.425], [7.952, 9.343, 21.741], [6.202, 10.457, 22.031], [9.703, 9.014, 23.552], [6.203, 3.768, 23.556], [8.164, 1.528, 19.405], [4.45, 6.618, 21.542], [7.681, 3.199, 18.51], [7.75, 8.21, 18.088], [2.477, 2.352, 18.548], [6.217, 5.821, 19.758], [4.452, 4.091, 21.742], [4.452, 7.869, 23.129], [0.422, 4.227, 13.804], [5.523, 2.972, 16.446], [7.953, 2.621, 23.13], [9.691, 2.884, 14.808], [6.125, 4.366, 17.766], [4.452, 9.341, 21.742], [2.675, 5.369, 19.959], [3.95, 6.337, 15.73], [4.244, 6.642, 19.444], [9.704, 10.456, 22.029], [0.956, 9.343, 21.743], [2.703, 5.206, 22.029], [7.952, 4.093, 21.74], [4.217, 0.55, 17.678], [7.939, 1.75, 14.523], [6.234, 0.573, 19.714], [2.413, 7.784, 19.206], [9.647, 5.342, 19.921], [9.703, 1.324, 23.502], [0.952, 6.617, 21.545], [8.055, 5.614, 17.826], [1.412, 9.502, 13.625], [6.972, 8.902, 15.383], [3.208, 4.926, 13.002], [10.419, 1.004, 14.226], [6.205, 9.799, 17.772], [3.286, 2.545, 16.375], [6.594, 3.676, 14.607], [1.462, 1.029, 12.136], [0.481, 5.488, 17.64], [4.987, 7.428, 14.314], [9.642, 6.52, 14.413], [2.459, 6.515, 14.241], [4.644, 8.866, 16.417], [6.156, 5.613, 15.883], [10.019, 2.543, 19.191], [8.57, 10.197, 14.341], [8.007, 6.816, 15.979], [4.353, 5.72, 17.678], [0.971, 7.802, 14.99], [0.845, 9.265, 11.302]]}, "notes_on_the_results": {"known_limit": "Where our DFT code holds a lanthanide's 4f shell in the core, it uses pslibrary's PAW files with an added f projector. That projector was set by agreement with VASP, so a repeat in VASP isn't wholly independent. "}, "run_times": ["melt and quench of 2 cells with the learned potential PET-MAD, 64 runs (164 atoms): 2,499 to 4,549 s each on 4 vCPUs (AMD EPYC, Intel Xeon).", "r²SCAN relaxation in our DFT code, 127 runs (164 atoms): 147 to 1,082 s each on 16 vCPUs (AMD EPYC, Intel Xeon).", "HSE06 single point in our DFT code, 4 runs (164 atoms): 562 to 1,181 s each on 16 vCPUs (AMD EPYC, Intel Xeon)."]}